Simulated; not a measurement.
{"formula": "NiCoPuO6", "space_group": "P-31c", "property": "magnetic ground state among collinear orders", "method": {"name": "r²SCAN+U (U = 2.4 eV on Ni and 2.3 eV on Co)", "program": "dft", "known_error": "On oxides and halides with a U in our tests, it told rightly whether a magnet has a net moment or is an antiferromagnet in 158 of 184, missed measured ordered moments by 0.3 μB on average, and gave an order to 10 of 11 that really have none."}, "notes": ["The moments are spins alone, and a site's is that within a sphere whose radius is about 0.4 of its atom's shortest bond.", "The values with spin–orbit coupling rest on a further run, with no atom moved and the spins started along c. All the others leave it out. A small change in an actinide's spin doesn't show that the coupling matters little.", "A partly filled 5f shell has several states in r²SCAN, and a calculation can end in one that is up to 0.1 eV per atom above the lowest, with another gap and another ranking of the magnetic orders.", "The moments on plutonium are the spins alone, without the orbital moment, which opposes the spin and is usually as large or larger. The real moments on plutonium, and their order, may be quite different, or they may vanish.", "r²SCAN puts the filled 5f levels of plutonium too high and the empty ones too low, so the real gap may be much wider than r²SCAN's, as it was by 1.5 to 2 eV in our tests of three dioxides.", "With spin–orbit coupling a gap in r²SCAN+U is usually too narrow, so it needn't be nearer the real one than the gap without."], "caution": "Some of these results are doubtful; see the notes after them.", "values": {"magnetic_order": "ferromagnetic", "kind_of_order_is_decided_in_this_method": true, "net_moment_μB_per_formula_unit": 3.0, "magnetisation_T": 0.36, "site_moments_μB": {"Ni": 1.68, "Co": 0.05, "Pu": 1.27, "O": -0.05}, "with_spin_orbit": {"sizes_of_spin_moments_μB": {"Ni": 1.68, "Pu": 1.15}, "net_spin_moment_μB_per_formula_unit": 2.94}, "without_it_on_the_same_k_points": {"sizes_of_spin_moments_μB": {"Ni": 1.68, "Pu": 1.27}, "net_spin_moment_μB_per_formula_unit": 3.0}, "list_of_orders": [{"order": "parallel spins", "energy_meV_per_magnetic_atom": 0}, {"order": "spins opposed in half of the Ni–Pu pairs at 3.65 Å, all of the Ni–Ni pairs at 4.46 Å and none of the Pu–Pu pairs at 5.31 Å", "energy_meV_per_magnetic_atom": 3.1}, {"order": "spins opposed in half of the Ni–Pu pairs at 3.65 Å, all of the Ni–Ni pairs at 4.46 Å and all of the Pu–Pu pairs at 5.31 Å", "energy_meV_per_magnetic_atom": 3.3}, {"order": "Ni opposed to Pu (spins opposed in all of the Ni–Pu pairs at 3.65 Å, none of the Ni–Ni pairs at 4.46 Å and none of the Pu–Pu pairs at 5.31 Å)", "energy_meV_per_magnetic_atom": 23}]}, "structure": {"cell": {"a": 4.993, "c": 8.926}, "sites": [["Ni", "2b", 0, 0, 0], ["Co", "2c", "1/3", "2/3", 0.25], ["Pu", "2d", "2/3", "1/3", 0.25], ["O", "12i", 0.0152, 0.3501, 0.1311]], "relaxed_in": "r²SCAN+U (U = 2.4 eV on Ni and 2.3 eV on Co)", "starting_structure": "a calculated one from the Alexandria database"}, "ground_state": {"method": "r²SCAN+U", "program": "dft", "energy_above_hull_meV_per_atom": 78}, "notes_on_the_results": {"notes": ["By their coarse meshes of k-points, the list's energies can be several meV off.", "This is the lowest state found from 14 collinear starts. The list's distances and energies, per Ni or Pu atom, are from rougher runs with fewer k-points, on the structure relaxed from parallel spins. With the full k-points, and relaxed only where that promised a gain, the best other state lies 3.1 meV per Ni or Pu atom higher. The list leaves out further states, from +6.3 up.", "A run that starts from free atoms' orbitals, with high parallel spins, ends instead in a metal. That lies 97 meV per atom above the lowest state that a search of the orbitals finds, with both on a starting guess that a learned potential had relaxed and DFT hadn't."]}}